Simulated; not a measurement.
{"formula": "TaNi4Pd", "space_group": "F-43m", "property": "surface energy and work function", "of": {"face": "(1 1 0)", "termination": "half a plane of Ni, with TaNi2Pd at 1.17 Å beneath it as cut"}, "method": {"name": "r²SCAN on a slab", "program": "dft", "known_error": "In our r²SCAN tests on four faces of Fe and Ni, work functions were 0.25 to 1.0 eV too low, and Fe's mean surface energy matched measurement; other magnets' are untested."}, "notes": ["The slab was started in the crystal's magnetic order, and no other was tried at the face.", "The surface stress is rough: in our test on one face of a metal, it went from 0.8 to 1.9 N/m with the mesh and the thickness.", "The cut leaves half of one plane on each side, and a face that ends in a whole plane can have very different values.", "The cut breaks 25.8 Ta–Ni (2.74 Å), 19.4 Ni–Ni (2.34 Å), 19.4 Ni–Pd (2.74 Å) and 6.5 Ta–Pd (2.86 Å) bonds per nm², for the two new faces together.", "The slab is bare and stoichiometric. A learned potential (PET-OMat) chose its cut and starting positions, from which r²SCAN relaxed it. A reconstruction may have been missed, and no other thickness was tried.", "The values leave out spin–orbit coupling."], "caution": "Some of these results are doubtful; see the notes after them.", "structure": {"cell": {"a": 6.616}, "sites": [["Ta", "4a", 0, 0, 0], ["Ni", "16e", 0.6247, 0.6247, 0.6247], ["Pd", "4c", 0.25, 0.25, 0.25]], "relaxed_in": "r²SCAN", "starting_structure": "a calculated one from the Alexandria database", "slab": {"atoms": 30, "thickness_A": 11.7, "surface_cell": {"a": 4.68, "b": 6.62, "gamma": 90.0}}}, "values": {"surface_energy_J_per_m2": 2.66, "work_function_eV": 4.36, "tensile_surface_stress_averaged_over_directions_N_per_m": 2.1, "outer_atoms_move_out_from_slab_middle_A": {"Ni": -0.1}}, "ground_state": {"method": "r²SCAN", "program": "dft", "energy_above_hull_meV_per_atom": 0, "magnetic_order": "ferromagnetic", "kind_of_order_is_decided_in_this_method": false}, "notes_on_the_results": {"notes": ["Those differ slightly, which adds to the error of any difference between the runs, and can by itself fail a check.", "Another cut of this face gives 2.63 J/m², as the mean of its two sides.", "The remaining notes are on the crystal's structure and ground state.", "The magnetic order is undecided, since the lowest states are too close to rank with confidence. DFT often gives a metal weak moments that the real one lacks, so this one's may not be real."]}, "run_times": {"this_property": ["The learned potential PET-OMat, first guess at the structure, which DFT may not use (6 atoms): 7 s on 4 vCPUs (AMD EPYC).", "The learned potential PET-OMat, screening and relaxations of candidate slabs, 3 runs (at most 96 atoms): from 58 s (1 face) to 2.2 min (7 faces) on 16 vCPUs (AMD EPYC), summing to 4.3 min.", "r²SCAN relaxation in a fixed cell, with its SCF unconverged (18 atoms, 64 k-points, spin-polarised, cell with vacuum): 6.8 min on 16 vCPUs (Intel Xeon).", "r²SCAN relaxation in a fixed cell (18 atoms, 64 k-points, spin-polarised, cell with vacuum, 4 steps): 20 min on 16 vCPUs (Intel Xeon).", "r²SCAN single point, 6 runs (spin-polarised): from 63 s (18 atoms, 144 k-points, cell with vacuum) to 4.6 min (48 atoms, 81 k-points, cell with vacuum) on 16 vCPUs (Intel Xeon), summing to 17 min.", "r²SCAN single point, 3 runs (6 atoms, spin-polarised): from 3.4 min (2,448 k-points) to 8.2 min (3,024 k-points) on 4 vCPUs (Intel Xeon), summing to 16 min.", "r²SCAN relaxation in a fixed cell, 4 runs (spin-polarised, cell with vacuum): from 2.9 min (30 atoms, 48 k-points, 4 steps) to 5.1 min (48 atoms, 36 k-points, 4 steps) on 16 vCPUs (Intel Xeon), summing to 15 min.", "Together these used 18 vCPU-hours.", "These runs were for 5 cuts of its faces together."]}}